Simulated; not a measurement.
{"formula": "TlTiSnCl6", "space_group": "C2/c", "property": "magnetic ground state among collinear orders", "method": {"name": "r²SCAN+U+rVV10 (U = 1.4 eV on Ti)", "program": "dft", "known_error": "On oxides and halides with a U in our tests, it told rightly whether a magnet has a net moment or is an antiferromagnet in 158 of 184, missed measured ordered moments by 0.3 μB on average, and gave an order to 10 of 11 that really have none. Its competing phases and elements may have used any of our builds. Put on one zero, their energies agreed within 0.13 meV per atom in nine of ten, but about one magnetic run in fifty ended in another state."}, "notes": ["The moments are spins alone, and a site's is that within a sphere whose radius is about 0.4 of its atom's shortest bond.", "The values with spin–orbit coupling rest on a further run, with no atom moved and the spins started along c. All the others leave it out.", "In our tests on five chlorides and bromides, the gap in r²SCAN with a U was up to 1.5 eV too narrow.", "A U can give moments to a compound with one d electron that really has none, as it does the metal SrVO₃, and VO₂, whose ions really pair.", "With a U, an order of the d orbitals can distort a crystal far more than it really does."], "caution": "Some of these results are doubtful; see the notes after them.", "structure": {"cell": {"a": 7.5, "b": 11.019, "c": 12.665, "beta": 92.72}, "sites": [["Tl", "4a", 0, 0, 0], ["Ti", "4e", 0, 0.338, 0.25], ["Sn", "4e", 0, 0.6916, 0.25], ["Cl", "8f", 0.1443, 0.4963, 0.8557], ["Cl", "8f", 0.179, 0.1899, 0.3564], ["Cl", "8f", 0.223, 0.3327, 0.1222]], "relaxed_in": "r²SCAN+U+rVV10 (U = 1.4 eV on Ti)", "starting_structure": "a calculated one from the Alexandria database"}, "values": {"magnetic_order": "ferromagnetic", "kind_of_order_is_decided_in_this_method": false, "net_moment_μB_per_formula_unit": 1.0, "magnetisation_T": 0.045, "site_moments_μB": {"Ti": 0.83}, "with_spin_orbit": {"sizes_of_spin_moments_μB": {"Ti": 0.83}, "net_spin_moment_μB_per_formula_unit": 1.0}, "without_it_on_the_same_k_points": {"sizes_of_spin_moments_μB": {"Ti": 0.83}, "net_spin_moment_μB_per_formula_unit": 1.0}, "list_of_orders": [{"order": "spins opposed in none of the Ti–Ti pairs at 6.66 Å and all at 7.27 Å", "energy_meV_per_magnetic_atom": -0.1}, {"order": "spins opposed in none of the Ti–Ti pairs at 6.66 Å and half at 7.27 Å", "energy_meV_per_magnetic_atom": 0.0}, {"order": "parallel spins", "energy_meV_per_magnetic_atom": 0}, {"order": "spins opposed in half of the Ti–Ti pairs at 6.66 Å and half at 7.27 Å", "energy_meV_per_magnetic_atom": 0.2}, {"order": "spins opposed in all of the Ti–Ti pairs at 6.66 Å and all at 7.27 Å", "energy_meV_per_magnetic_atom": 0.6}]}, "ground_state": {"method": "r²SCAN+U+rVV10", "program": "dft", "energy_above_hull_meV_per_atom": 44}, "notes_on_the_results": {"notes": ["By their coarse meshes of k-points, the list's energies can be several meV off.", "The lowest orders that were compared lie within 1 meV per magnetic atom of each other, so in this method the crystal would order only below about 10 K, if at all, unless other pairs of spins couple more strongly.", "The crystal's relaxation moved far from the starting structure.", "The crystal's relaxation began in space group P-31c with 18 atoms in the primitive cell, and didn't keep that symmetry.", "The magnetic order is undecided, since the lowest states are too close to rank with confidence. One of them has opposed spins and no net moment, and the values are for another.", "No state is clearly lower than this one, of those found from 16 collinear starts. The list's distances and energies, per Ti, are from rougher runs with fewer k-points, on the structure relaxed from parallel spins. With the full k-points, and relaxed only where that promised a gain, the best other state lies 0.1 meV per Ti lower. That is so slight that parallel spins are shown by convention. The gap depends on the order: in r²SCAN+U+rVV10 and on the same k-points, another state, with opposed spins and no net moment, has a gap that is 0.15 eV wider. The list leaves out further states, from +0.2 up.", "The electrons with a U may settle in several states, and this is the lowest that a search found in this cell. The orbitals with a U have less symmetry than the starting structure, and the atoms were free to follow. A run that starts from free atoms' orbitals, with high parallel spins, ends instead in another insulating state. That lies 5 meV per atom above the lowest state that a search of the orbitals finds, with both on a starting guess that a learned potential had relaxed and DFT hadn't."]}}